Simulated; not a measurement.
{"formula": "Ca(BH4)2", "space_group": "I-42d", "property": "orbital make-up of the electronic states", "method": {"name": "r²SCAN, with Löwdin's projections of the states", "program": "our DFT code", "known_error": "In our tests on 61 crystals, our DFT code and VASP agreed within 0.05 eV on a centre and 1 point on a share nine times in ten, but another choice of orbitals often changes a share by 10 to 60% of itself, and typically moves a centre by 0.1 eV, or by 0.3 for an early metal's d and 0.7 for a metal's p."}, "notes": ["Our DFT code projects the states on free atoms' orbitals, made orthogonal by Löwdin's method, and our own script averages over energy, so counts and shares are approximate.", "A shell's centre is the mean energy of the middle 80% of its filled states, over all its element's atoms, and its marks are the means around their 10% and 90% points. Its count includes its share of the bonds, so a formally empty shell has one too.", "Energies are from the valence-band top, and states are counted down to −12 eV, or −17 for B 2p. A shell may have gaps between its marks, so its centre is a mean and needn't be a level. Weight in a distant band can pull a mark far out, and the centre too.", "The shares of the highest filled and the lowest empty state are means over any states that are degenerate with them. Those within 0.3 eV can differ, since a flatter band nearby can outweigh that state.", "The rest of the states lies in shells that aren't named, such as most elements' outer s, or in no orbital, as between the atoms. Most metals' empty p shells aren't projected on, so their neighbours' counts and shares take in part of that weight.", "The empty d shell of Ca is projected on for the shares, and not for the counts.", "The d shell of Ca is wide enough to take in part of the neighbours' states, so its weight in the filled states can be too high.", "The remaining notes are on the crystal's structure and ground state.", "The gap in r²SCAN is typically 20 to 30% too narrow, by our tests."], "caution": "The crystal's structure or ground state is in some doubt; see the notes after the results.", "values": {"filled_shells": {"B 2p": {"electrons_per_atom": 2.9, "centre_eV": -0.95, "lower_mark_eV": -2.3, "upper_mark_eV": -0.3}, "H 1s": {"electrons_per_atom": 1.0, "centre_eV": -2.3, "lower_mark_eV": -6.5, "upper_mark_eV": -0.3}}, "shares_within_0.3_eV_of_the_valence_band_top_percent": {"B 2p": 49, "H 1s": 48, "Ca 3d": 2, "the rest": 1}, "shares_within_0.3_eV_of_the_conduction_band_bottom_percent": {"Ca 3d": 74, "B 2p": 15, "H 1s": 7, "the rest": 4}, "shares_of_the_highest_filled_state_percent": {"B 2p": 49, "H 1s": 49, "Ca 3d": 1, "the rest": 1}, "shares_of_the_lowest_empty_state_percent": {"Ca 3d": 75, "B 2p": 18, "H 1s": 4, "the rest": 3}}, "structure": {"cell": {"a": 5.861, "c": 12.893}, "sites": [["Ca", "4a", 0, 0, 0], ["B", "8c", 0, 0, 0.2245], ["H", "16e", 0.1014, 0.1383, 0.8287], ["H", "16e", 0.1096, 0.1264, 0.28]], "relaxed_in": "r²SCAN", "starting_structure": "a calculated one from the Materials Project"}, "ground_state": {"method": "r²SCAN", "program": "our DFT code", "energy_above_hull_meV_per_atom": 27, "magnetic_order": "none"}, "notes_on_the_results": {"notes": ["The remaining notes are on the crystal's structure and ground state.", "The crystal lies 27 meV per atom above another structure of this formula, one from the Materials Project in space group Fddd."]}, "run_times": {"this_property": ["Our DFT code, r²SCAN single point with density of states, 2 runs (22 atoms, 5×5×5 k-mesh, 11×11×11 k-mesh for the density of states): 15 s each on 16 vCPUs (AMD EPYC).", "Of these, the runs added for the analysis of the shells (methods run: r²SCAN) used 4.0 vCPU-minutes.", "Of these, the runs added for the analysis of the band edges (methods run: r²SCAN) used 4.0 vCPU-minutes.", "A calculation may also rest on runs that weren't added for it."]}}